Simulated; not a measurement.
{"formula": "Ba3CaPd8", "space_group": "R3m", "property": "electric field gradients and quadrupole couplings", "method": {"name": "r²SCAN", "program": "our DFT code", "known_error": "In our tests on 74 crystals, 83 quadrupole couplings of various elements lay typically 10% from the measured ones, and within 25% four times in five, though small ones can be far off."}, "notes": ["The gradients are for atoms at rest. Vzz is the tensor's principal value of largest size. A coupling is the size of eQVzz/h, for the isotope's tabulated quadrupole moment Q (Stone, IAEA, INDC(NDS)-0833, 2021). A site's number counts its element's sites in the structure's order."], "caution": "Some of these results are doubtful; see the notes after them.", "values": {"sites": {"Ba1": {"Vzz_1e21_V_per_m2": 2.8, "asymmetry": 0.0, "Vzz_axis": "along c (towards a neighbouring Ba)", "isotope": "137Ba", "quadrupole_coupling_size_MHz": 16.0, "highest_NQR_line_MHz": 7.98}, "Ba2": {"Vzz_1e21_V_per_m2": 0.22, "asymmetry": 0.0, "Vzz_axis": "along c (towards a neighbouring Ba)", "isotope": "137Ba", "quadrupole_coupling_size_MHz": 1.23, "highest_NQR_line_MHz": 0.615}, "Ba3": {"Vzz_1e21_V_per_m2": -2.47, "asymmetry": 0.0, "Vzz_axis": "along c (towards a neighbouring Ca)", "isotope": "137Ba", "quadrupole_coupling_size_MHz": 14.1, "highest_NQR_line_MHz": 7.04}, "Ca": {"Vzz_1e21_V_per_m2": -0.27, "asymmetry": 0.0, "isotope": "43Ca", "quadrupole_coupling_size_MHz": 0.268, "highest_NQR_line_MHz": 0.057}, "Pd1": {"Vzz_1e21_V_per_m2": -12.4, "asymmetry": 0.0, "isotope": "105Pd", "quadrupole_coupling_size_MHz": 198, "highest_NQR_line_MHz": 59.3}, "Pd2": {"Vzz_1e21_V_per_m2": -14.7, "asymmetry": 0.0, "isotope": "105Pd", "quadrupole_coupling_size_MHz": 234, "highest_NQR_line_MHz": 70.1}, "Pd3": {"Vzz_1e21_V_per_m2": -13.1, "asymmetry": 0.15, "isotope": "105Pd", "quadrupole_coupling_size_MHz": 208, "highest_NQR_line_MHz": 62.3}, "Pd4": {"Vzz_1e21_V_per_m2": -14.1, "asymmetry": 0.11, "isotope": "105Pd", "quadrupole_coupling_size_MHz": 225, "highest_NQR_line_MHz": 67.3}}}, "structure": {"cell": {"a": 5.612, "c": 27.514}, "sites": [["Ba", "3a", 0, 0, 0], ["Ba", "3a", 0, 0, 0.1253], ["Ba", "3a", 0, 0, 0.5018], ["Ca", "3a", 0, 0, 0.6267], ["Pd", "3a", 0, 0, 0.3128], ["Pd", "3a", 0, 0, 0.8134], ["Pd", "9b", 0.1662, 0.8338, 0.8987], ["Pd", "9b", 0.1679, 0.8321, 0.3945]], "relaxed_in": "r²SCAN", "starting_structure": "a calculated one from the Alexandria database"}, "ground_state": {"method": "r²SCAN", "program": "our DFT code", "energy_above_hull_meV_per_atom": 23, "magnetic_order": "none"}, "notes_on_the_results": {"notes": ["At Ba2, a coarser mesh of k-points changes the gradient by 8%.", "The gradient at Pd1, Pd2, Pd3 and Pd4 is what is left of large parts that cancel. In our repeats of gradients over 0.3 × 10²¹ V/m² that passed our other checks, our DFT code's and VASP's sizes differed by over a quarter at 3 of 36 sites of Pd and 12 of 55 of Pt.", "At Ca, Pd1, Pd2, Pd3 and Pd4, a coarser mesh of k-points may change the gradient by up to a quarter, or by 0.04 × 10²¹ V/m² where it is small."]}, "run_times": {"this_property": ["Our DFT code, r²SCAN single point with electric field gradients (12 atoms, 864 k-points): 25 s on 16 vCPUs (AMD EPYC).", "Our DFT code, r²SCAN single point with electric field gradients (12 atoms, 392 k-points): 37 s on 4 vCPUs (AMD EPYC).", "Together these used 9.1 vCPU-minutes."]}}